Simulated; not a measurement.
{"formula": "IrGa2Al", "space_group": "Cmcm", "property": "electric field gradients and quadrupole couplings", "method": {"name": "r²SCAN", "program": "dft", "known_error": "These runs use's own PAW data, which differ from the ground state's."}, "notes": ["The gradients are for atoms at rest. Vzz is the tensor's principal value of largest size. A coupling is the size of eQVzz/h, for the isotope's tabulated quadrupole moment Q (Stone, IAEA, INDC(NDS)-0833, 2021).", "Spin–orbit coupling is left out, which can move the gradients at and beside Ir. In our tests it moved some heavy elements' by next to nothing, and Bi's in Bi₂Se₃ by over half."], "caution": "Some of these results are doubtful; see the notes after them.", "structure": {"cell": {"a": 3.611, "b": 8.739, "c": 8.073}, "sites": [["Ir", "4c", 0, 0.2246, 0.25], ["Ga", "8f", 0, 0.3582, 0.5413], ["Al", "4c", 0, 0.9365, 0.25]], "relaxed_in": "r²SCAN", "starting_structure": "a calculated one from the Alexandria database"}, "values": {"sites": {"Ir": {"Vzz_1e21_V_per_m2": 20.7, "asymmetry": 0.56, "Vzz_axis": "along a", "isotope": "191Ir", "quadrupole_coupling_size_MHz": 409, "highest_NQR_line_MHz": 215}, "Ga": {"Vzz_1e21_V_per_m2": -4.68, "asymmetry": 0.47, "isotope": "69Ga", "quadrupole_coupling_size_MHz": 19.4, "highest_NQR_line_MHz": 10.0}, "Al": {"Vzz_1e21_V_per_m2": -5.13, "asymmetry": 0.93, "isotope": "27Al", "quadrupole_coupling_size_MHz": 18.2, "highest_NQR_line_MHz": 4.87}}}, "ground_state": {"method": "r²SCAN", "program": "dft", "energy_above_hull_meV_per_atom": 72, "magnetic_order": "none"}, "notes_on_the_results": {"notes": ["By Löwdin's projections in the DFT code, Ir's d orbitals hold 8.17 electrons, and dxy + dx²−y² − (dxz + dyz)/2 − dz² is −0.02, with z along the axis of Vzz. These counts move charge from anions to cations, so they compare only between sites with like neighbours, and to about 0.03 electron. A positive imbalance makes Vzz more positive, but uneven p orbitals, which aren't counted, often outweigh it.", "The gradient at Ir is less sure than the known error says.", "At Ga and Al, a coarser mesh of k-points may change the gradient by up to a quarter, or by 0.04 × 10²¹ V/m² where it is small.", "Where the asymmetry is near 1, Vzz's sign and axis say little."]}, "run_times": {"this_property": ["r²SCAN single point with electric field gradients (8 atoms, 3,000 k-points): 71 s on 4 vCPUs (Intel Xeon).", "r²SCAN single point with electric field gradients on a coarser k-mesh as a check (8 atoms, 1,680 k-points): 62 s on 4 vCPUs (Intel Xeon).", "r²SCAN single point (8 atoms, 648 k-points): 31 s on 4 vCPUs (AMD EPYC).", "Together these used 11 vCPU-minutes."]}}